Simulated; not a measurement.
{"formula": "SrTi2F10", "space_group": "C2/c", "property": "refractive index and optical absorption", "method": {"name": "r²SCAN by independent particles, moved to HSE06's gap, without excitons, local fields, phonons or spin–orbit coupling", "program": "dft", "known_error": "In our tests on 54 crystals with direct gaps over 1.2 eV, it missed the refractive index measured below the gap by 3% on average, while Abbe numbers were about a quarter too high, and absorption near the edge was often only half the measured."}, "notes": ["The onsets share the error of HSE06's gap. We have no test on such crystals, and in our tests on other compounds of early transition metals HSE06 was usually wider than the measured gap, mostly an edge of absorption, by 0.4 to 1.0 eV.", "The remaining notes are on the crystal's structure and ground state.", "The gap of a halide in r²SCAN is typically 25 to 35% too narrow, by our tests."], "values": {"refractive_index_at_long_wavelengths": 1.62, "electronic_permittivity": 2.61, "refractive_index_at_589_nm": 1.64, "refractive_index_at_589_nm_by_polarisation": {"at 3° from a": 1.61, "nearly perpendicular to the ab plane": 1.64, "along b": 1.65}, "birefringence_at_long_wavelengths": 0.035, "birefringence_at_589_nm": 0.038, "abbe_number": 46, "onset_of_direct_absorption_at_1_per_μm_eV": 6.24, "onset_above_band_gap_eV": 0.13, "onset_of_direct_absorption_at_10_per_μm_eV": 6.64, "direct_absorption_at_589_nm_per_μm": 0, "efficiency_of_an_ideal_solar_cell_0.5_μm_thick_by_direct_absorption_percent": 0.0}, "structure": {"cell": {"a": 5.72, "b": 14.592, "c": 8.345, "beta": 106.57}, "sites": [["Sr", "4e", 0, 0.0758, 0.25], ["Ti", "8f", 0.1912, 0.3472, 0.0965], ["F", "4e", 0, 0.3029, 0.25], ["F", "4e", 0, 0.8039, 0.25], ["F", "8f", 0.1021, 0.3632, 0.5592], ["F", "8f", 0.1487, 0.2088, 0.0736], ["F", "8f", 0.1808, 0.057, 1.0025], ["F", "8f", 0.2281, 0.44, 0.2503]], "relaxed_in": "r²SCAN", "starting_structure": "a guess, made by putting other elements into a known structure and scaling its cell"}, "ground_state": {"method": "r²SCAN", "program": "dft", "energy_above_hull_meV_per_atom": 20, "magnetic_order": "none"}, "notes_on_the_results": {"notes": ["Every transition is moved up by 1.63 eV, which makes the least direct gap 6.14 eV, as in HSE06. The band gap in HSE06 is 6.10 eV, and without phonons nothing is absorbed between the two.", "The transition across r²SCAN's least direct gap, at Γ, is forbidden or nearly so: its Kane energy 2|p|²/m is under 0.01 eV. The first transition at that point whose mean Kane energy is 1 eV or more lies 1.46 eV higher.", "Some polarisation reaches 1 per μm at 6.21 eV, and at 6.56 eV all of them do, a spread of 0.35 eV. The first polarisation lies at 10° from a and the last at 47° from a, 57° apart. In between, the strongest absorption falls back to 1.8 per μm, at 6.48 eV.", "Up to 13 eV, the mean ε₂, smoothed by 0.1 eV, has peaks of 3.9 at 7.7 eV, 2.8 at 8.4 eV, 2.8 at 9.8 eV and 2.7 at 10.8 eV."]}, "run_times": {"this_property": ["HSE06 single point with band energies (26 atoms, 20 k-points, bands at 4 k-points): 26 s on 16 vCPUs (AMD EPYC).", "r²SCAN single point with independent-particle optics (26 atoms, 48 k-points, 12-point k-mesh for the optics, 208 bands, k·p interpolation between the k-points): 2.1 min on 4 vCPUs (AMD EPYC).", "r²SCAN single point with independent-particle optics (26 atoms, 48 k-points, 1 k-point for the optics, 78 empty bands): 49 s on 4 vCPUs (AMD EPYC).", "Together these used 19 vCPU-minutes."]}}